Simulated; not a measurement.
{"formula": "Ag2Nb4O11", "space_group": "Cc", "property": "surface energy and band edges", "of": {"face": "(2 0 -1)", "terminations": ["NbO, with O at 0.25 Å and O at 0.45 Å beneath it as cut", "Ag, with NbO5 at 0.53 Å beneath it as cut"]}, "method": {"name": "r²SCAN on a slab", "program": "dft"}, "notes": ["The slab's two sides differ, so its energy and stress are their means, and any pair of numbers is in the order of the terminations.", "The slab is bare and stoichiometric. A learned potential (PET-OMat) chose its cut.", "The remaining notes are on the crystal's structure and ground state.", "r²SCAN puts Cu's and Ag's filled d levels too high, so such a compound's gap is typically 0.8 to 1.5 eV too narrow, and can close."], "caution": "Some of these results are doubtful; see the notes after them.", "structure": {"cell": {"a": 11.048, "b": 6.106, "c": 12.822, "beta": 105.65}, "sites": [["Ag", "4a", 0, 0.2367, 0], ["Ag", "4a", 0.1588, 0.261, 0.4807], ["Nb", "4a", 0.0746, 0.3765, 0.7466], ["Nb", "4a", 0.2464, 0.0732, 0.2343], ["Nb", "4a", 0.3349, 0.2384, 0.9938], ["Nb", "4a", 0.3915, 0.4244, 0.7357], ["O", "4a", -0.0094, 0.3656, 0.5728], ["O", "4a", 0.0692, 0.019, 0.7362], ["O", "4a", 0.1474, 0.3645, 0.8943], ["O", "4a", 0.1831, 0.3617, 0.231], ["O", "4a", 0.2315, 0.087, 0.0744], ["O", "4a", 0.2259, 0.2558, 0.7044], ["O", "4a", 0.3022, 0.0071, 0.3871], ["O", "4a", 0.3385, 0.4896, 0.5774], ["O", "4a", 0.4087, 0.2452, 0.2587], ["O", "4a", 0.3999, 0.4142, 0.8885], ["O", "4a", 0.4534, 0.1353, 0.7358]], "relaxed_in": "r²SCAN", "starting_structure": "a measured one from the Crystallography Open Database", "slab": {"atoms": 102, "thickness_A": 16.3, "surface_cell": {"a": 6.11, "b": 12.89, "gamma": 76.3}}}, "values": {"mean_surface_energy_J_per_m2": null, "ionisation_energy_eV": null, "electron_affinity_eV": null}, "ground_state": {"method": "r²SCAN", "program": "dft", "energy_above_hull_meV_per_atom": 4, "magnetic_order": "none"}, "notes_on_the_results": {"notes": ["As cut, the slab has an electric field inside, from a polar cut or from charge that passes between its sides, and it wasn't relaxed. Another termination of this face needn't have one. Such a field tilts a slab's levels, and makes its energy depend on its thickness. So its figures are unreliable, and none is given as a value.", "The cut breaks 13.1 Nb–O (1.94 to 2.63 Å) and 6.5 Ag–O (2.47 to 2.72 Å) bonds per nm², besides 2.6 Ag–O (2.98 to 2.99 Å) contacts, for the two new faces together."], "on_the_method": {"known_error": "None applies, since it gives no value."}}, "run_times": {"this_property": ["The learned potential PET-OMat, first guess at the structure, which DFT may not use (34 atoms): 19 s on 4 vCPUs (AMD EPYC).", "The learned potential PET-OMat, screening and relaxations of candidate slabs, 7 runs: from 2.5 min (at most 128 atoms, 1 face) to 13 min (at most 128 atoms, 12 faces) on 16 vCPUs (AMD EPYC), summing to 34 min.", "r²SCAN single point, 29 runs: from 17 s (34 atoms, 40 k-points) to 14 min (170 atoms, 36 k-points, cell with vacuum) on 16 vCPUs (AMD EPYC), summing to 98 min.", "r²SCAN single point with band energies (34 atoms, 24 k-points, bands at 1 k-point): 27 s on 4 vCPUs (AMD EPYC).", "HSE06 single point with band energies (34 atoms, 24 k-points, bands at 3 k-points): 69 s on 16 vCPUs (AMD EPYC).", "Together these used 35 vCPU-hours.", "These runs were for 11 cuts of its faces together."]}}